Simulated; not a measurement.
{"formula": "V2PdPt", "space_group": "P4/mmm", "property": "optical response and colour of a metal", "method": {"name": "r²SCAN", "program": "dft", "known_error": "In our tests on 21 metals, its reflectance near 633 nm missed the measured one by 4 percentage points in the median, but by 19 to 28 in copper, TiN and AuAl₂, and in an earlier test by 38 in VN."}, "notes": ["The spectrum is that of independent particles, without local fields or spin–orbit coupling. The free electrons' damping isn't calculated, but taken as 0.1 eV. The transitions between bands are smeared by 0.1 eV, and their lifetimes, which would smooth peaks and dips, are left out.", "A reflectance is a flat surface's at normal incidence, and the colour is that of its mirror reflection in daylight. They and ε are means over polarisations. The film is free-standing and has that mean ε, and the sunlight is AM1.5G. The sphere is far smaller than the wavelength, and a value for a range is a mean over photon energy. The dip is the lowest clear local minimum from 390 to 750 nm, and its place is only rough.", "These are the figures of the magnetic order that is given, and can change much with that order. The plasma energy and colour can be far off if the moments are false.", "The lowest plasmon is taken as the first energy at which ε₁ rises through zero with an ε₂ under 2, or under 5 if that zero is sharp. The strongest peak of energy loss can lie far higher. Over 8 eV ε₁ often grazes zero, so the plasmon can be many eV wide, and another zero could have counted. Its energy hasn't been tested against measurement.", "The remaining notes are on the crystal's structure and ground state.", "r²SCAN can give a metal moments that are too large, or that the real one lacks, and can choose the wrong order."], "values": {"unscreened_plasma_energy_of_free_electrons_eV": 4.61, "least_unscreened_plasma_energy_over_polarisations_eV": 4.19, "polarisation_of_plasmon_and_onset": "along c", "lowest_plasmon_eV": 11.46, "interband_onset_eV": null, "reflectance_percent": {"450 nm": 63, "550 nm": 60, "633 nm": 59, "650 nm": 58}, "permittivity_at_633_nm": {"ε1": 5.7, "ε2": 32}, "dip_in_reflectance": {"wavelength_nm": 680, "reflectance_percent": 57}, "interband_ε2": {"0.5 eV": 61, "0.75 eV": 42, "1 eV": 42, "1.25 eV": 42, "1.5 eV": 35, "2 eV": 32, "3 eV": 19, "5 eV": 8.8}, "colour_CIELAB": {"L*": 81, "a*": 1, "b*": -2, "C*": 2}, "sunlight_absorbed_by_an_opaque_piece_percent": 38, "daylight_through_a_10_nm_film_percent": 14, "width_of_hyperbolic_range_eV": 0.0, "absorption_of_a_small_sphere_in_water_um2_per_um3": {"400 to 700 nm": 10, "700 to 1350 nm": 4.1}, "mean_interband_ε2_from_800_to_2500_nm": 43}, "structure": {"cell": {"a": 3.834, "c": 3.865}, "sites": [["V", "2e", 0, 0.5, 0.5], ["Pd", "1a", 0, 0, 0], ["Pt", "1c", 0.5, 0.5, 0]], "relaxed_in": "r²SCAN", "starting_structure": "a calculated one from the Alexandria database"}, "ground_state": {"method": "r²SCAN", "program": "dft", "energy_above_hull_meV_per_atom": 59, "magnetic_order": "antiferromagnetic"}, "notes_on_the_results": {"notes": ["The free electrons' plasma energy is 4.61 eV (4.2 across c and 5.4 along c). The plasmon is given for light polarised along c, where the crystal conducts best. That polarisation's ε₁ first rises through zero at 1.26 eV, but with an ε₂ of 21 that is too damped to count as a plasmon. The lowest zero that is sharp, or has little loss, is the plasmon at 11.46 eV.", "For light polarised along c, the ε₂ of the transitions between bands is already over 1 at 0.3 eV, the lowest energy that is looked at, so no onset is given. A clear window, in which it stays under 1 just above the plasmon, is looked for only where the plasmon lies under 5 eV.", "At 633 nm, by axis, ε is 8.7 + 36i across c and −0.33 + 23i along c. Depending on the polarisation, it reflects 60% across c and 56% along c, a contrast of 3 points by the unrounded values.", "The absorption of a small sphere of it in water has no strong, clear peak between 0.5 and 5 eV, but rises to 59 μm² per μm³ by 5 eV. The sphere's plasmon needs ε₁ near −3.5 and a small ε₂.", "From 2.92 eV to 4.08 eV, ε₁ is negative for one polarisation and positive for another, and that is the widest of several such stretches. But to count as hyperbolic it has to be larger in size than ε₂ in both, and no such range is 0.05 eV wide. Within that stretch it comes nearest at 3.60 eV, where ε is −7.6 + 16i across c and 3.2 + 14i along c."]}, "run_times": {"this_property": ["r²SCAN single point with independent-particle optics (4 atoms, 4,050 k-points, 2,025-point k-mesh for the optics, 71 bands, k·p interpolation between the k-points, spin-polarised): 49 s on 16 vCPUs (AMD EPYC)."]}}